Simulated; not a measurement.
{"formula": "Mg3Rh2Cu", "space_group": "P4/mmm", "property": "Bader charges", "method": {"name": "r²SCAN, with Bader's analysis of the density", "program": "our DFT code", "known_error": "In our tests on over 100 crystals, our DFT code's and VASP's mean charges of an element differed by 0.01 e in the median, and by about 0.3 e at most, in perchlorates, where our DFT code's match a calculation with all the electrons."}, "notes": ["A Bader charge is not an oxidation state: in a salt it's usually smaller, and in an alloy it also counts how the atoms share the space.", "Our own script averages the atoms' charges, and gives any maximum of the density on a bond between two like atoms of a non-metal or metalloid to those atoms.", "Electrons between the atoms, as in an electride, count as an atom's unless the density has a maximum there."], "values": {"mean_charges_e": {"Mg": 1.57, "Rh": -1.77, "Cu": -1.19}, "mean_basin_volumes_Å3": {"Mg": 5.3, "Rh": 25.5, "Cu": 22.1}}, "structure": {"cell": {"a": 3.15, "c": 8.983}, "sites": [["Mg", "1a", 0, 0, 0], ["Mg", "2g", 0, 0, 0.3279], ["Rh", "2h", 0.5, 0.5, 0.1723], ["Cu", "1d", 0.5, 0.5, 0.5]], "relaxed_in": "r²SCAN", "starting_structure": "a calculated one from the Open Quantum Materials Database"}, "ground_state": {"method": "r²SCAN", "program": "our DFT code", "energy_above_hull_meV_per_atom": 29, "magnetic_order": "none"}, "notes_on_the_results": {"notes": ["The remaining notes are on the crystal's structure and ground state.", "The crystal lies 29 meV per atom above another structure of this formula, one from Alexandria in space group Cmmm."]}, "run_times": {"this_property": ["Our DFT code, r²SCAN single point with Bader charges (6 atoms, 968 k-points): 13 s on 4 vCPUs (AMD EPYC)."]}}